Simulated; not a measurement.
{"formula": "Sr2RhN", "space_group": "P4/mmm", "property": "relaxed structure and formation energy", "method": {"name": "r²SCAN+rVV10", "program": "dft"}, "notes": ["A learned potential took the relaxation's first steps, and DFT finished it. No distortion of lower symmetry was looked for, except any that an order of spins or orbitals brings, so the crystal may be unstable against one.", "In our tests the cohesive energies of 22 transition metals missed by 0.4 eV per atom on average, and a compound carries its elements' errors in proportion.", "The states at the Fermi level are averaged over about 0.1 eV.", "The formation energy is relative to fcc Sr (ferromagnetic in r²SCAN+rVV10, unlike the real metal; the moments lower that metal by about 8 meV per Sr atom), fcc Rh and N₂ molecules."], "values": {"formation_energy_eV_per_atom": -0.562, "cohesive_energy_eV_per_atom": 4.19, "band_gap_eV": 0.0, "states_at_fermi_level_per_eV_per_atom": 0.46, "unenhanced_sommerfeld_coefficient_mJ_per_K2_per_mol_of_atoms": 1.08, "density_g_per_cm3": 4.53, "volume_Å3_per_atom": 26.78, "magnetic_order": "antiferromagnetic", "kind_of_order_is_decided_in_this_method": true, "net_moment_μB_per_formula_unit": 0.0, "dimensions_of_bonding": 3, "is_polar": false, "nearest_neighbours_Å": {"Rh–N": 1.9, "Sr–N": 2.66}, "neighbours": {"Sr": "2 N at 2.66 Å (180° apart) and 4 Rh at 3.26 Å", "Rh": "2 N at 1.90 Å (180° apart) and 8 Sr at 3.26 Å", "N": "2 Rh at 1.90 Å (180° apart) and 4 Sr at 2.66 Å [NRh₂Sr₄ octahedron]"}, "shortest_distances_of_other_pairs_Å": {"Sr–Sr": 3.76, "Rh–Rh": 3.79}, "energy_above_hull_meV_per_atom": null}, "structure": {"cell": {"a": 5.315, "c": 3.792}, "sites": [["Sr", "2e", 0, 0.5, 0.5], ["Rh", "1a", 0, 0, 0], ["N", "1b", 0, 0, 0.5]], "relaxed_in": "r²SCAN+rVV10", "before_relaxation": {"source": "a calculated one from the Alexandria database", "space_group": "P4/mmm", "cell": {"a": 5.373, "c": 3.837}, "sites": [["Sr", "2e", 0, 0.5, 0.5], ["Rh", "1a", 0, 0, 0], ["N", "1b", 0, 0, 0.5]]}}, "notes_on_the_results": {"notes": ["The energy above the hull has no value, since the competing phases weren't searched for spins that no one atom holds, which could lower them too. Nor were the elements, so the formation energy may be too low. The crystal's state without spin lies at least 37 meV per atom above the hull, by our list of measured and predicted phases in the same method, and perhaps much more.", "The spin density's absolute value adds up to 0.44 μB per formula unit, and the moments within atomic spheres, without their signs, to 0.09. Before it's relaxed, this state lies 2.4 meV per atom below the one without spin, and 2.4 on a finer k-mesh. DFT often gives a metal weak moments that the real one lacks, so this one's may not be real."], "on_the_method": {"known_error": "On compounds with a large volume per atom in our tests, it missed measured formation enthalpies by 0.06 eV per atom and volumes by 1.7% on average. Its competing phases and elements may have used any of our builds. Put on one zero, their energies agreed within 0.13 meV per atom in nine of ten, but about one magnetic run in fifty ended in another state."}}, "run_times": {"relaxation_and_ground_state": ["The learned potential PET-MAD, first guess at the structure, which DFT may not use (4 atoms): 12 s on 4 vCPUs (AMD EPYC).", "r²SCAN+rVV10 single point, 3 runs (4 atoms): from 6 s (300 k-points, light settings) to 11 s (300 k-points, spin-polarised, light settings) on 4 vCPUs (AMD EPYC), summing to 26 s.", "r²SCAN+rVV10 relaxation (4 atoms, 350 k-points, 5 steps): 14 s on 4 vCPUs (AMD EPYC).", "r²SCAN+rVV10 relaxation (4 atoms, 1,944 k-points, 4 steps): 11 s on 16 vCPUs (AMD EPYC).", "r²SCAN+rVV10 single point, 18 runs: from 8 s (4 atoms, 128 k-points, light settings) to 1.7 min (8 atoms, 2,304 k-points, spin-polarised) on 4 vCPUs (Intel Xeon), summing to 8.7 min.", "r²SCAN+rVV10 relaxation (8 atoms, 972 k-points, spin-polarised, 4 steps): 72 s on 16 vCPUs (Intel Xeon).", "r²SCAN+rVV10 single point with band energies (8 atoms, 972 k-points, bands at 123 k-points, spin-polarised): 3.4 min on 4 vCPUs (Intel Xeon).", "Together these used 74 vCPU-minutes."]}}